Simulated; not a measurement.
{"formula": "Sr2InMoO6", "space_group": "P2_1/c", "property": "Bader charges", "method": {"name": "r²SCAN+U (U = 2.7 eV on Mo), with Bader's analysis of the density", "program": "our DFT code", "known_error": "In our tests on over 100 crystals, our DFT code's and VASP's mean charges of an element differed by 0.01 e in the median, and by about 0.3 e at most, in perchlorates, where our DFT code's match a calculation with all the electrons."}, "notes": ["A Bader charge is not an oxidation state: in a salt it's usually smaller, and in an alloy it also counts how the atoms share the space.", "Our own script averages the atoms' charges, and gives any maximum of the density on a bond between two like atoms of a non-metal or metalloid to those atoms.", "The remaining notes are on the crystal's structure and ground state.", "The gap in r²SCAN+U may be too narrow, but a U on Mo or W can also open a gap in a crystal that is really a metal.", "r²SCAN+U can choose the wrong magnetic order, or give one to a crystal that really has none.", "A U can give moments to a compound with one d electron that really has none, as it does the metal SrVO₃, and VO₂, whose ions really pair."], "values": {"mean_charges_e": {"Sr": 1.63, "In": 1.98, "Mo": 2.65, "O": -1.31}, "mean_basin_volumes_Å3": {"Sr": 16.1, "In": 11.2, "Mo": 9.2, "O": 13.4}}, "structure": {"cell": {"a": 5.694, "b": 5.74, "c": 9.883, "beta": 124.66}, "sites": [["Sr", "4e", 0.2557, 0.0318, 0.7513], ["In", "2a", 0, 0, 0], ["Mo", "2d", 0.5, 0, 0.5], ["O", "4e", 0.189, 0.0196, 0.2585], ["O", "4e", 0.2663, 0.6988, 0.0321], ["O", "4e", 0.3343, 0.2213, 0.0402]], "relaxed_in": "r²SCAN+U (U = 2.7 eV on Mo)", "starting_structure": "a calculated one from the Alexandria database"}, "ground_state": {"method": "r²SCAN+U", "program": "our DFT code", "energy_above_hull_meV_per_atom": 8, "magnetic_order": "ferromagnetic"}, "run_times": {"this_property": ["Our DFT code, r²SCAN+U single point with Bader charges (20 atoms, 192 k-points, spin-polarised): 45 s on 16 vCPUs (AMD EPYC)."]}}